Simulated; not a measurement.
{"formula": "BaF2", "space_group": "Pnma", "property": "point defect", "of": {"defect": "Ba vacancy"}, "method": {"name": "r²SCAN supercell at one k-point, searched from several starting structures in PBEsol, corrected for its size, and set against HSE06's band edges", "program": "VASP 6.6.1, with our DFT code for the band edges and the permittivity, and pydefect 0.10.1 for the correction", "known_error": "This sort of defect wasn't checked systematically, but donors' levels deeper than 0.1 eV were 0.4 eV from measured ones on average, and anion vacancies' 0.6 eV, and localised holes were up to 0.8 eV too deep; formation energies were 0.5 eV off for Schottky and Frenkel pairs, nearly all in halides, and a like calculation of neutral oxygen vacancies was 0.8 eV off."}, "notes": ["Charges from +2 to −2 were calculated, in a supercell of 48 atoms whose images lie 10.4 Å apart. There, at one mean-value k-point, away from Γ, VASP relaxed 43 defect structures with PBEsol, and then, with r²SCAN, the best at each charge that the defect held. A relaxation stops, often at its first step in the second functional, once it is predicted to gain under 4 meV more in the first or 8 meV in the second, and that gain is counted. One that runs out of steps may have up to 50 meV left. The size correction (after Kumagai and Oba) uses a static permittivity of 10.1 to 11.3 by axis.", "At a charge of 0 or above, the vacancy's holes can bond the anions around it in many ways. So further starting structures brought those anions together, or moved one towards the empty site. The most promising new structures, if any, were also relaxed in r²SCAN, and count where it finds them clearly lower. A still lower one isn't ruled out.", "The remaining notes are on the crystal's structure and ground state.", "A real form can lie above another if it is made at high pressure or temperature. DFT can also misrank two forms, as r²SCAN puts rutile above anatase, and hcp Co above bcc.", "The gap of a halide in r²SCAN is typically 25 to 35% too narrow, by our tests."], "caution": "Some of these results are doubtful; see the notes after them.", "structure": {"cell": {"a": 6.692, "b": 4.042, "c": 7.929}, "sites": [["Ba", "4c", 0.2492, 0.25, 0.1161], ["F", "4c", 0.3578, 0.25, 0.4308], ["F", "4c", 0.4699, 0.25, 0.8305]], "relaxed_in": "r²SCAN", "starting_structure": "a calculated one from the Materials Project"}, "values": {"host_band_gap_eV": 9.12, "stable_charges": null, "transition_levels": [{"charges": "+1/0", "above_valence_band_eV": null, "below_conduction_band_eV": null}, {"charges": "0/-1", "above_valence_band_eV": null, "below_conduction_band_eV": null}, {"charges": "-1/-2", "above_valence_band_eV": 2.59, "below_conduction_band_eV": 6.53, "kind": "hole localised at the defect"}], "formation_energy_with_fermi_level_at_valence_band_top_eV": {"+1": 3.13, "0": null, "-1": 3.9, "-2": 6.49}, "formation_energy_with_fermi_level_in_mid_gap_eV": -2.63, "growth_for_these_energies": {"favours_the_defect": "most", "chemical_potentials_from_elements_at_0_K_eV": {"Ba": -10.31}, "in_equilibrium_with": ["F₂ gas at 1000 K and 1 bar"]}, "opposite_growth": {"chemical_potentials_from_elements_at_0_K_eV": {"Ba": 0.0}, "in_equilibrium_with": ["elemental Ba"], "adds_to_formation_energy_eV": 10.31}, "unpaired_electrons": {"+1": 1, "0": 0, "-1": 1, "-2": 0}, "capture_of_a_carrier": {"charge_before": -1, "captures": "electron", "zero_phonon_line_eV": 6.53, "relaxation_energy_eV": 1.85, "mean_phonon_energy_meV": 24, "huang_rhys_factor": 76.1, "classical_barrier_to_nonradiative_capture_eV": 2.95, "emission_peak_if_radiative_eV": 4.67, "emission_width_at_300_K_eV": 0.76}}, "ground_state": {"method": "r²SCAN", "program": "our DFT code", "energy_above_hull_meV_per_atom": 20, "magnetic_order": "none"}, "notes_on_the_results": {"notes": ["Aligned by the mean electrostatic potential, HSE06's valence-band top lies 1.03 eV below r²SCAN's, and its conduction-band bottom 0.34 eV above r²SCAN's, whose gap is 7.75 eV with the supercell's settings. Unless it is said below, a deep level stays put while those edges move, so its depth changes by that edge's shift.", "The charges' crossing (+1/−2) lies 1.12 eV above the valence-band top. At the level (−1/−2) the hole is localised on a single F (one with 4 Ba neighbours). Its energy is taken from the orbital that it empties, in the distorted cell with that orbital filled, since r²SCAN would spread it out, and moves with the valence-band top from r²SCAN to HSE06.", "At a charge of −2, its 9 nearest F (at first 2.60 to 3.02 Å away) move by up to 0.5 Å outwards. At a charge of +1, with one unpaired electron and 97% of the atoms' spin on two F, one F atom nearby moves 2.9 Å, and then has 1 F at 1.75 Å, while 2 other F atoms move 1.5 to 1.8 Å, and two F have formed a bond of 1.70 Å. At a charge of −1 the defect has the localised hole. 94% of its orbital is on one F. The F's 4 bonds to Ba, of 2.74 to 2.88 Å, lengthen by between 0.14 and 0.38 Å. The F moves 0.37 Å relative to those neighbours.", "At a charge of 0 it or the atoms near it can rearrange, but the best such structure that was found misses being stable by 0.33 eV where it comes nearest: one F atom nearby moves 1.6 Å towards the site, and then has 2 F at 1.70 to 1.75 Å, while one other F atom moves 0.8 Å towards the site.", "At a charge of −1 the defect can capture an electron from the conduction-band bottom, which frees 6.53 eV. The atoms then move, by 6.6 amu^½ Å in mass-weighted distance, and give 1.85 eV to phonons, so the emission peaks at 4.67 eV. Of that relaxation, 0.74 eV is the correction for the cell's size, mostly for the ions' polarisation beyond it. The motion and its forces are only those within the cell. By the forces that set off that motion, the phonons' mean energy is 24 meV, and so the Huang–Rhys factor is 76. That makes the band 0.50 eV wide at half its height in the cold, and 0.76 eV at 300 K. The two states' parabolas cross 2.9 eV up, which is the classical barrier to capture without light. Any error in HSE06's gap passes into these energies. Stiff modes rule the phonons' mean energy, so the Huang–Rhys factor is a lower bound. The electron is taken from its band's edge, though by this method it first traps itself in this crystal, by 0.57 eV, which would lower the zero-phonon line by as much. In our tests in GaN, this method's emission peaks were 0.15 to 0.9 eV too low.", "These further numbers aren't settled. A state at a charge of +2 isn't counted, since this method can't put a further, loosely held hole on the same footing as the trapped first one. If it is counted, then by r²SCAN's own states, at +2, +1, 0, −1 and −2, without the trapped one, (+2/+1) lies 0.43 eV above the valence-band top.", "The closed shell at a charge of 0 came out unstable beside a stable open one, from whose structure it wasn't started. So a lower form or spin of it may have been missed, and its energy and levels aren't settled. By this method a hole also traps itself in the perfect crystal, by 1.56 eV, so no more than the rest of its depth binds it to the defect.", "These numbers aren't settled, and are only for information. The charges that came out stable are +1, −1 and −2. With the Fermi level at the valence-band top, the formation energy came out at 3.85 eV at a charge of 0. Counted from the valence-band top, the runs put the level (+1/−1) at 0.38 eV.", "F₂ is taken as no richer than at 1000 K and 1 bar, and all else is at 0 K. With the Fermi level less than 5.88 eV below the conduction-band bottom its energy is below zero, so it would form until it had pushed the Fermi level back.", "Only the nearest neighbours are listed, so longer bonds may be left out. HSE06 often makes so wide a gap too narrow, by a few tenths of an eV or, in the widest, by over 2 eV, so levels may lie further from one edge or both than is given, and one just inside the true gap may be missed. The edges' error also passes into the formation energies of charged states, and of those with a shallow or localised carrier.", "The remaining notes are on the crystal's structure and ground state.", "The crystal lies 20 meV per atom above another structure of this formula, a measured one (COD 9009004) in space group Fm-3m."]}, "run_times": {"this_property": ["Our DFT code, r²SCAN single point (12 atoms, 54 k-points): 9 s on 4 vCPUs (AMD EPYC).", "Our DFT code, HSE06 single point (12 atoms, 45 k-points): 27 s on 16 vCPUs (AMD EPYC).", "Our DFT code, r²SCAN single point with band energies (12 atoms, 108 k-points, bands at 4 k-points): 12 s on 4 vCPUs (AMD EPYC).", "Our DFT code, r²SCAN DFPT Γ-point phonons, permittivity and Born charges with their ground state (12 atoms, 54 k-points, further k-points of its own for the field's response): 25 s on 16 vCPUs (AMD EPYC).", "pydefect, finite-size charge corrections, 40 runs: 1 to 5 s each on 4 vCPUs, summing to 1.8 min.", "Its runs, timed or not, include those on the perfect crystal, and any on an element, but not those behind its hull of competing phases."]}}